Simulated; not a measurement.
{"formula": "Ti2NiIr2AgAl2", "space_group": "P-4m2", "property": "plasma frequency and Fermi velocity", "method": {"name": "r²SCAN", "program": "The DFT code and BoltzTraP2 26.3.1", "known_error": "In our tests on 28 metals, its plasma frequencies missed the measured ones by 13% in the median and were mostly too high, most of all in the magnets Fe and FeSn, at 1.7 and 2.6 times the measured."}, "notes": ["BoltzTraP2 interpolated the bands from 1024 irreducible k-points. The sums over the Fermi surface are at 300 K, without spin–orbit coupling. The plasma frequency is Drude's, unscreened. All electrons are taken to have one mean free path λ, which isn't calculated. Correlations that make electrons heavier are left out.", "These are the figures of the magnetic order that is given, and can change much with that order.", "The remaining notes are on the crystal's structure and ground state.", "r²SCAN can give a metal moments that are too large, or that the real one lacks, and can choose the wrong order."], "structure": {"cell": {"a": 4.309, "c": 6.198}, "sites": [["Ti", "2g", 0, 0.5, 0.2399], ["Ni", "1a", 0, 0, 0], ["Ir", "1b", 0.5, 0.5, 0], ["Ir", "1d", 0, 0, 0.5], ["Ag", "1c", 0.5, 0.5, 0.5], ["Al", "2g", 0, 0.5, 0.757]], "relaxed_in": "r²SCAN", "starting_structure": "a calculated one from the Open Quantum Materials Database"}, "values": {"plasma_frequency_eV": 2.42, "rms_fermi_velocity_1e5_m_per_s": 2.54, "resistivity_times_mean_free_path_1e-16_ohm_m2": 23.5, "lowest_plasma_frequency_eV": 2.36, "highest_plasma_frequency_eV": 2.45, "resistivity_times_mean_free_path_along_best_axis_1e-16_ohm_m2": 23.2, "resistivity_times_mean_free_path_along_worst_axis_1e-16_ohm_m2": 23.7}, "ground_state": {"method": "r²SCAN", "program": "dft", "energy_above_hull_meV_per_atom": 104, "magnetic_order": "antiferromagnetic"}, "notes_on_the_results": {"notes": ["The plasma frequency is 2.45 eV in the ab plane and 2.36 along c, with a root mean square of 2.42. On their own k-mesh, these sums have 0.50 states per eV and atom at the Fermi level.", "The resistivity times λ is 23.7 × 10⁻¹⁶ Ω m² in the ab plane and 23.2 along c, with a harmonic mean of 23.5."]}, "run_times": {"this_property": ["r²SCAN single point with band energies, 9 runs (16 atoms, 384 k-points, spin-polarised): from 41 s (bands at 65 k-points) to 2.2 min (bands at 412 k-points) on 16 vCPUs, summing to 16 min.", "BoltzTraP2, band interpolation and Boltzmann transport, 4 runs (16 atoms, 18 bands): from 5 s (65 irreducible k-points) to 17 s (1,024 irreducible k-points) on 4 vCPUs (AMD EPYC), summing to 35 s.", "Together these used 4.2 vCPU-hours."]}}